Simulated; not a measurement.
{"formula": "Ru2ZrGa", "space_group": "P4/mmm", "property": "relaxed structure and formation energy", "method": {"name": "r²SCAN", "program": "dft", "known_error": "On alloys and other crystals with few anions or none in our tests, it missed measured formation enthalpies by 0.05 eV per atom and volumes by 1.5% on average. Its competing phases and elements may have used any of our builds. Put on one zero, their energies agreed within 0.13 meV per atom in nine of ten, but about one magnetic run in fifty ended in another state."}, "notes": ["A learned potential took the relaxation's first steps, and DFT finished it. No distortion of lower symmetry was looked for, except any that an order of spins or orbitals brings, so the crystal may be unstable against one.", "The hull is built from a list of measured and predicted phases of these elements, in the same method. Most of those were relaxed by a learned potential and then loosely by DFT, which in a few left the potential's cell as it was.", "In our tests the cohesive energies of 22 transition metals missed by 0.4 eV per atom on average, and a compound carries its elements' errors in proportion.", "The states at the Fermi level are averaged over about 0.1 eV.", "The formation energy is relative to hcp Ru, ω-Zr (lower in r²SCAN than its usual form) and α-Ga."], "structure": {"cell": {"a": 4.347, "c": 3.231}, "sites": [["Ru", "2e", 0, 0.5, 0.5], ["Zr", "1a", 0, 0, 0], ["Ga", "1c", 0.5, 0.5, 0]], "relaxed_in": "r²SCAN", "before_relaxation": {"source": "a calculated one from the Open Quantum Materials Database", "space_group": "P4/mmm", "cell": {"a": 4.384, "c": 3.258}, "sites": [["Ru", "2e", 0, 0.5, 0.5], ["Zr", "1a", 0, 0, 0], ["Ga", "1c", 0.5, 0.5, 0]]}}, "values": {"formation_energy_eV_per_atom": -0.601, "energy_above_hull_meV_per_atom": 2, "cohesive_energy_eV_per_atom": 5.88, "band_gap_eV": 0.0, "states_at_fermi_level_per_eV_per_atom": 0.53, "unenhanced_sommerfeld_coefficient_mJ_per_K2_per_mol_of_atoms": 1.24, "density_g_per_cm3": 9.87, "volume_Å3_per_atom": 15.27, "magnetic_order": "none", "dimensions_of_bonding": 3, "is_polar": false, "nearest_neighbours_Å": {"Ru–Ga": 2.71, "Ru–Zr": 2.71}, "neighbours": {"Ru": "4 Zr at 2.71 Å, 4 Ga at 2.71 Å and 4 Ru at 3.07 Å", "Zr": "8 Ru at 2.71 Å, 4 Ga at 3.07 Å and 2 Zr at 3.23 Å", "Ga": "8 Ru at 2.71 Å and 4 Zr at 3.07 Å"}, "shortest_distances_of_other_pairs_Å": {"Ga–Ga": 3.23}, "lowest_mixture_of_other_formulas": [{"formula": "ZrRu3Ga2", "space_group": "P-3m1", "share_of_atoms": 0.6, "formation_energy_eV_per_atom": -0.549, "structure_is_by_analogy": true}, {"formula": "Zr3Ru4Ga", "space_group": "R-3m", "share_of_atoms": 0.4, "formation_energy_eV_per_atom": -0.683, "structure_is_by_analogy": true}], "energy_above_that_mixture_meV_per_atom": 2}, "notes_on_the_results": {"notes": ["Another structure of this formula, one from the Materials Project in space group Fm-3m, lies 3 meV per atom above the crystal, which counts as a tie, and has nearly the same volume.", "No lower state came from starting with parallel spins."]}, "run_times": {"relaxation_and_ground_state": ["The learned potential PET-MAD, first guess at the structure, which DFT may not use (4 atoms): 12 s on 4 vCPUs (AMD EPYC).", "r²SCAN single point, 4 runs (4 atoms): from 6 s (144 k-points, spin-polarised) to 7 s (504 k-points, spin-polarised, light settings) on 4 vCPUs (AMD EPYC), summing to 25 s.", "r²SCAN relaxation (4 atoms, 588 k-points, 5 steps): 12 s on 4 vCPUs (AMD EPYC).", "r²SCAN relaxation (4 atoms, 3,388 k-points, 5 steps): 10 s on 16 vCPUs (AMD EPYC).", "r²SCAN single point with band energies (4 atoms, 700 k-points, bands at 317 k-points): 10 s on 4 vCPUs (AMD EPYC).", "Together these used 6.6 vCPU-minutes."]}}